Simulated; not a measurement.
{"formula": "Ba2Pd6SnSb", "space_group": "C2/m", "property": "Mössbauer parameters", "of": {"nucleus": "121Sb"}, "method": {"name": "r²SCAN", "program": "dft", "known_error": "In our tests its isomer shifts missed 16 measured ones by 0.5 mm/s on average, and its quadrupole couplings missed 83 measured ones of various elements, three of them Sb's, by 10% in the median."}, "notes": ["The parameters are for atoms at rest. Velocities are for the γ ray of 37.13 keV. The coupling is eQVzz, for the ground level's tabulated quadrupole moment Q of −543 mb (Stone, IAEA, INDC(NDS)-0833, 2021).", "The isomer shift is against InSb, from the density at the nucleus by a straight line that is fitted to the measured shifts of 16 sites. In our tests that line put InSb itself at +0.47 mm/s, and not at zero. How well it ranks similar crystals hasn't been tested.", "Spin–orbit coupling is left out, which can move the gradients at and beside Sn and Sb. In our tests it moved some heavy elements' by next to nothing, and Bi's in Bi₂Se₃ by over half."], "structure": {"cell": {"a": 12.924, "b": 5.769, "c": 8.765, "beta": 132.64}, "sites": [["Ba", "4i", 0.2496, 0, 0.7912], ["Pd", "4i", 0.2488, 0, 0.388], ["Pd", "8j", 0.0261, 0.2473, 0.2772], ["Sn", "2a", 0, 0, 0], ["Sb", "2d", 0, 0.5, 0.5]], "relaxed_in": "r²SCAN", "starting_structure": "a calculated one from the Alexandria database"}, "values": {"sites": {"Sb": {"isomer_shift_mm_per_s": 2.18, "quadrupole_coupling_mm_per_s": -4.15, "Vzz_1e21_V_per_m2": 9.47, "asymmetry": 0.54, "Vzz_axis": "at 75° to its shortest bond (to Pd)"}}}, "ground_state": {"method": "r²SCAN", "program": "dft", "energy_above_hull_meV_per_atom": 39, "magnetic_order": "none"}, "notes_on_the_results": {"notes": ["By Löwdin's projections, Sb's valence shell holds 1.48 s and 3.60 p electrons, of which the p orbital along the axis of Vzz holds 1.17 electrons, and the two across it 1.22 each on average. These counts move charge from anions to cations, so they compare only between sites with like neighbours, and to about 0.03 electron. In our tests an imbalance of under 0.2 electron followed the gradient poorly. In a few test crystals an s electron was worth about −19 mm/s of shift, and a p electron +1."]}, "run_times": {"this_property": ["r²SCAN single point with electric field gradients, 2 runs (10 atoms): 21 s (768 k-points) and 42 s (1,792 k-points) on 16 vCPUs (AMD EPYC).", "r²SCAN single point (10 atoms, 360 k-points): 17 s on 16 vCPUs (AMD EPYC).", "Together these used 21 vCPU-minutes."]}}